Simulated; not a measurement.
{"material": "amorphous SmTaO₄ on GaN", "family": "amorphous insulators on GaN and silicon carbide", "design": {"channel": "GaN", "host": "Ta", "guest": "Sm", "share": 0.5, "nitrogen": 0}, "what": "one cell of amorphous SmTaO₄", "formula": "Sm16Ta16O64", "method": "Quenched from the melt with the learned potential PET-MAD, which also gave the vibrations, and relaxed with its cell in r²SCAN (our DFT code). The gap with vibrations is from one snapshot, so its difference from the gap at rest is noisy. A gap is at Γ. It passes over one filled level for every 20 anions, and up to as many empty ones that are spread over fewer than ten atoms. The optical permittivity is from r²SCAN in VASP.", "check_against_measurements": {"summary": "Barriers for holes were compared with 18 photoemission values from three groups, mostly of simple oxides on GaN. A change of insulator within one group's values was 0.63 eV off, against 1.03 eV for predicting no change, but among the metal oxides alone it was hardly better than predicting no change. Barriers for electrons failed the same check (1.6 eV off, no better than no change), and oxynitrides, the interface's own dipole and the other properties are unchecked.", "properties": {"barrier for holes": {"bar": "missed, with an error in a change of 0.63 eV, where 0.5 was allowed and predicting no change gives 1.03", "least_change_taken_as_resolved": "0.65 eV"}}, "failed": {"barrier for electrons": "an error in a change of 1.63 eV, against a bar of 0.50 and 1.60 for predicting no change"}}, "caveats": ["The learned potential treated Sm as Y. DFT has Sm with its 4f shell in the core, so the edges leave out any 4f levels.", "The hybrid's gaps of these glasses can miss those of real films by about 2 eV either way. Silica's is 9.9 eV against a measured 8.9 (Afanas'ev and Stesmans, 2000), and MgO's barriers on GaN are 2.3 eV for holes and 0.1 for electrons, against a measured 1.2 and 2.8 (Supardan and colleagues, 2019)."], "caution": "Some of these results are doubtful; see the notes after them.", "quench_ps": 13.8, "partly_crystallised": false, "density_g_cm3": 7.647, "optical_permittivity_zz": 4.052, "gap_ev": {"r2scan": 4.091, "hse06": 5.165, "dielectric_dependent_pbe0": 5.904, "dielectric_dependent_pbe0_with_vibrations": 5.71}, "cations": {"Sm": {"anions_around": 6.875, "median_bond_angstrom": 2.396}, "Ta": {"anions_around": 5.75, "median_bond_angstrom": 1.98}}, "largest_force_left_ev_angstrom": 0.021, "structure_from_learned_potential": {"lattice_angstrom": [[11.052, 0.0, 0.0], [0.0, 11.052, 0.0], [0.0, 0.0, 11.052]], "sites_fractional": [["Sm", 0.3354, 0.9783, 0.5211], ["O", 0.3585, 0.9946, 0.7206], ["Sm", 0.0097, 0.8862, 0.6575], ["O", 0.8083, 0.9816, 0.0318], ["O", 0.5745, 0.5575, 0.812], ["O", 0.1813, 0.7507, 0.8788], ["Sm", 0.6945, 0.9828, 0.8471], ["Sm", 0.7961, 0.3786, 0.874], ["Ta", 0.1243, 0.0042, 0.006], ["Sm", 0.1169, 0.559, 0.5706], ["Ta", 0.87, 0.3304, 0.5871], ["Ta", 0.5685, 0.452, 0.6729], ["Ta", 0.031, 0.632, 0.8525], ["O", 0.3885, 0.2942, 0.9099], ["O", 0.683, 0.7725, 0.3644], ["O", 0.0649, 0.8546, 0.0759], ["O", 0.6347, 0.4254, 0.0156], ["O", 0.3538, 0.8277, 0.1338], ["Sm", 0.8715, 0.5144, 0.3264], ["O", 0.214, 0.8345, 0.6207], ["O", 0.6463, 0.7927, 0.8256], ["O", 0.131, 0.972, 0.8342], ["O", 0.8204, 0.8053, 0.5923], ["O", 0.7076, 0.4217, 0.2583], ["O", 0.1708, 0.365, 0.5312], ["O", 0.5283, 0.0961, 0.9429], ["Sm", 0.5792, 0.2865, 0.3302], ["O", 0.9307, 0.6825, 0.3991], ["O", 0.794, 0.6246, 0.1692], ["Ta", 0.3476, 0.3777, 0.5052], ["O", 0.8739, 0.9805, 0.7709], ["O", 0.1378, 0.2488, 0.3113], ["O", 0.4538, 0.8538, 0.4328], ["O", 0.0128, 0.1279, 0.9829], ["O", 0.1582, 0.7823, 0.2861], ["Sm", 0.7618, 0.6695, 0.7204], ["O", 0.5955, 0.3109, 0.7968], ["O", 0.7435, 0.435, 0.6711], ["O", 0.5306, 0.403, 0.5024], ["O", 0.1302, 0.0459, 0.1847], ["Ta", 0.0771, 0.923, 0.2991], ["O", 0.7312, 0.2118, 0.9822], ["O", 0.7304, 0.2706, 0.4784], ["O", 0.9974, 0.9117, 0.4593], ["Sm", 0.5872, 0.954, 0.3176], ["O", 0.0295, 0.463, 0.2359], ["O", 0.9669, 0.2325, 0.4825], ["Sm", 0.2554, 0.4484, 0.9136], ["O", 0.7528, 0.9919, 0.4526], ["O", 0.2885, 0.0582, 0.0156], ["Ta", 0.2885, 0.8423, 0.7748], ["O", 0.3138, 0.1908, 0.5545], ["O", 0.3687, 0.6019, 0.9714], ["O", 0.6046, 0.608, 0.5923], ["O", 0.4864, 0.2741, 0.1388], ["O", 0.9036, 0.8931, 0.2567], ["O", 0.6842, 0.1269, 0.228], ["Sm", 0.9873, 0.136, 0.78], ["O", 0.1928, 0.3207, 0.0725], ["O", 0.0098, 0.6866, 0.6823], ["O", 0.5949, 0.064, 0.6858], ["O", 0.4265, 0.045, 0.2235], ["Ta", 0.0367, 0.3249, 0.1449], ["O", 0.6022, 0.674, 0.0312], ["Ta", 0.803, 0.1296, 0.1134], ["Ta", 0.4991, 0.6954, 0.8936], ["Ta", 0.5416, 0.269, 0.9811], ["O", 0.3976, 0.7159, 0.7398], ["Sm", 0.4279, 0.1767, 0.7423], ["O", 0.5189, 0.5782, 0.2547], ["O", 0.1483, 0.5165, 0.7621], ["Sm", 0.2111, 0.7089, 0.0911], ["O", 0.422, 0.8583, 0.9134], ["Sm", 0.4988, 0.6645, 0.4346], ["Sm", 0.2939, 0.1918, 0.1998], ["O", 0.8038, 0.1787, 0.6722], ["O", 0.9253, 0.76, 0.9025], ["Ta", 0.4398, 0.9558, 0.0731], ["O", 0.5455, 0.1176, 0.4518], ["O", 0.9556, 0.33, 0.7367], ["O", 0.3188, 0.5479, 0.4904], ["O", 0.3994, 0.3851, 0.6835], ["O", 0.0923, 0.0919, 0.6202], ["O", 0.9262, 0.1995, 0.206], ["Ta", 0.6903, 0.1127, 0.5503], ["O", 0.9353, 0.4737, 0.5166], ["O", 0.1055, 0.5628, 0.9975], ["O", 0.5939, 0.9082, 0.118], ["Ta", 0.8384, 0.8194, 0.4234], ["Ta", 0.6415, 0.5461, 0.1453], ["Sm", 0.8576, 0.7968, 0.0804], ["O", 0.8771, 0.5493, 0.8417], ["O", 0.1873, 0.0333, 0.4031], ["O", 0.3766, 0.3147, 0.3498], ["O", 0.9333, 0.3616, 0.0198], ["Ta", 0.1334, 0.1925, 0.4789]]}, "structure_after_r2scan": {"lattice_angstrom": [[11.168, -0.341, 0.126], [-0.341, 11.44, -0.153], [0.126, -0.153, 10.763]], "sites_fractional": [["Sm", 0.2799, 0.9206, 0.48], ["O", 0.3503, 0.9606, 0.6819], ["Sm", 0.0049, 0.8732, 0.6683], ["O", 0.8373, 0.0152, 0.0372], ["O", 0.5793, 0.57, 0.8146], ["O", 0.1906, 0.7427, 0.8882], ["Sm", 0.6969, 0.0014, 0.861], ["Sm", 0.7937, 0.3644, 0.8794], ["Ta", 0.1271, 0.0015, 0.9862], ["Sm", 0.1238, 0.5707, 0.5738], ["Ta", 0.8747, 0.3438, 0.5937], ["Ta", 0.568, 0.4509, 0.6798], ["Ta", 0.0249, 0.6295, 0.8725], ["O", 0.3766, 0.2803, 0.8964], ["O", 0.6831, 0.7859, 0.3508], ["O", 0.0856, 0.8635, 0.0921], ["O", 0.6175, 0.4225, 0.0071], ["O", 0.385, 0.824, 0.1334], ["Sm", 0.8632, 0.5176, 0.3229], ["O", 0.2019, 0.7784, 0.616], ["O", 0.6643, 0.7967, 0.8523], ["O", 0.1464, 0.9409, 0.8215], ["O", 0.8144, 0.808, 0.5933], ["O", 0.6988, 0.4201, 0.2478], ["O", 0.1768, 0.3709, 0.5405], ["O", 0.5043, 0.0932, 0.928], ["Sm", 0.5736, 0.2802, 0.3307], ["O", 0.9183, 0.6903, 0.4014], ["O", 0.7858, 0.6215, 0.1637], ["Ta", 0.3474, 0.3918, 0.5127], ["O", 0.8786, 0.9921, 0.7649], ["O", 0.1291, 0.2621, 0.3189], ["O", 0.45, 0.8522, 0.4251], ["O", 0.0633, 0.1374, 0.9403], ["O", 0.1757, 0.8242, 0.3033], ["Sm", 0.7712, 0.6618, 0.7281], ["O", 0.5853, 0.3127, 0.7857], ["O", 0.7531, 0.4435, 0.6795], ["O", 0.5294, 0.3762, 0.5203], ["O", 0.0989, 0.0685, 0.1655], ["Ta", 0.0643, 0.9359, 0.2713], ["O", 0.7013, 0.2019, 0.9775], ["O", 0.7505, 0.2727, 0.4802], ["O", 0.9982, 0.9192, 0.4471], ["Sm", 0.5911, 0.9618, 0.3181], ["O", 0.0251, 0.4609, 0.2332], ["O", 0.9859, 0.2244, 0.5337], ["Sm", 0.2588, 0.4501, 0.9066], ["O", 0.7598, 0.998, 0.4579], ["O", 0.2887, 0.0387, 0.0179], ["Ta", 0.2943, 0.8196, 0.7658], ["O", 0.3088, 0.2102, 0.5672], ["O", 0.3751, 0.6084, 0.9748], ["O", 0.6213, 0.5917, 0.5822], ["O", 0.4757, 0.2701, 0.1338], ["O", 0.8961, 0.8825, 0.2434], ["O", 0.6818, 0.1373, 0.2281], ["Sm", 0.9944, 0.1511, 0.7504], ["O", 0.186, 0.3216, 0.0788], ["O", 0.9857, 0.6714, 0.694], ["O", 0.6037, 0.055, 0.6878], ["O", 0.4331, 0.0468, 0.2176], ["Ta", 0.0416, 0.3123, 0.1739], ["O", 0.6031, 0.6771, 0.0427], ["Ta", 0.8089, 0.158, 0.115], ["Ta", 0.5057, 0.7012, 0.8965], ["Ta", 0.5259, 0.2634, 0.9698], ["O", 0.4099, 0.7071, 0.7335], ["Sm", 0.425, 0.1425, 0.7205], ["O", 0.5169, 0.5664, 0.2597], ["O", 0.14, 0.53, 0.7702], ["Sm", 0.2172, 0.7159, 0.1041], ["O", 0.4248, 0.8577, 0.9002], ["Sm", 0.5092, 0.6717, 0.4396], ["Sm", 0.2866, 0.1855, 0.1997], ["O", 0.7943, 0.1986, 0.6948], ["O", 0.9333, 0.767, 0.9119], ["Ta", 0.4458, 0.9603, 0.0632], ["O", 0.5566, 0.1214, 0.4656], ["O", 0.9583, 0.3485, 0.7469], ["O", 0.3298, 0.5514, 0.4803], ["O", 0.3924, 0.4324, 0.6964], ["O", 0.1187, 0.0678, 0.6066], ["O", 0.919, 0.1967, 0.243], ["Ta", 0.7012, 0.1185, 0.5559], ["O", 0.9479, 0.4693, 0.5071], ["O", 0.1042, 0.5643, 0.0097], ["O", 0.6092, 0.9287, 0.0813], ["Ta", 0.8382, 0.8262, 0.4201], ["Ta", 0.634, 0.5388, 0.1412], ["Sm", 0.7919, 0.8003, 0.0635], ["O", 0.8723, 0.5486, 0.8853], ["O", 0.1926, 0.0607, 0.3723], ["O", 0.369, 0.3159, 0.3559], ["O", 0.9086, 0.3017, 0.0469], ["Ta", 0.1483, 0.1921, 0.4881]]}, "notes_on_the_results": {"known_limit": "Against 12 measured cases on GaN and SiC, ten of this method's conduction edges were within about 0.8 eV, as often high as low. MgO's was about 3 eV too low, and that of an oxide of Al and Ti 1.5 eV too high. So a change in the barrier for electrons between insulators was no better than predicting none. Where our DFT code holds a lanthanide's 4f shell in the core, it uses pslibrary's PAW files with an added f projector. That projector was set by agreement with VASP, so a repeat in VASP isn't wholly independent. "}, "run_times": ["r²SCAN and HSE06 on the channel's crystal in our DFT code (4 atoms): 11 s on 16 vCPUs (Intel Xeon).", "melt, quench and vibrations of the glass with PET-MAD, 6 runs (96 atoms): 1,898 to 2,671 s each on 4 vCPUs (AMD EPYC, Intel Xeon).", "r²SCAN relaxation of the glass in our DFT code, 6 runs (96 atoms): 141 to 667 s each on 16 vCPUs (AMD EPYC, Intel Xeon).", "levels of the glass in our DFT code, once with HSE06 and twice with dielectric-dependent PBE0, 6 runs (96 atoms): 195 to 432 s each on 16 vCPUs (AMD EPYC, Intel Xeon).", "melt and quench of the insulator on the channel with PET-MAD, 10 runs (279 atoms): 646 to 1,479 s each on 16 vCPUs (AMD EPYC, Intel Xeon).", "r²SCAN relaxation of the stack in our DFT code, 10 runs (369 atoms): 610 to 1,834 s each on 16 vCPUs (AMD EPYC, Intel Xeon)."]}